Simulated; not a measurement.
{"formula": "YZr2Ag", "space_group": "P4mm", "property": "relaxed structure and formation energy", "method": {"name": "r²SCAN", "program": "dft", "known_error": "On alloys and other crystals with few anions or none in our tests, it missed measured formation enthalpies by 0.05 eV per atom and volumes by 1.5% on average. Its competing phases and elements may have used any of our builds. Put on one zero, their energies agreed within 0.13 meV per atom in nine of ten, but about one magnetic run in fifty ended in another state."}, "notes": ["A learned potential took the relaxation's first steps, and DFT finished it. No distortion of lower symmetry was looked for, except any that an order of spins or orbitals brings, so the crystal may be unstable against one.", "The hull is built from a list of measured and predicted phases of these elements, in the same method. Most of those were relaxed by a learned potential and then loosely by DFT, which in a few left the potential's cell as it was.", "In our tests the cohesive energies of 22 transition metals missed by 0.4 eV per atom on average, and a compound carries its elements' errors in proportion.", "The states at the Fermi level are averaged over about 0.1 eV.", "A label such as Zr1 counts that element's sites, in the structure's order.", "The formation energy is relative to hcp Y (ferromagnetic in r²SCAN, unlike the real metal; the moments lower that metal by about 40 meV per Y atom), ω-Zr (lower in r²SCAN than its usual form) and fcc Ag.", "Our list of phases has no other structure of this formula, so none was compared."], "caution": "Some of these results are doubtful; see the notes after them.", "structure": {"cell": {"a": 3.332, "c": 8.532}, "sites": [["Y", "1a", 0, 0, 0], ["Zr", "1a", 0, 0, 0.4637], ["Zr", "1b", 0.5, 0.5, 0.7056], ["Ag", "1b", 0.5, 0.5, 0.2489]], "relaxed_in": "r²SCAN", "before_relaxation": {"source": "a calculated one from the Alexandria database", "space_group": "P4mm", "cell": {"a": 3.325, "c": 8.57}, "sites": [["Y", "1a", 0, 0, 0], ["Zr", "1a", 0, 0, 0.4701], ["Zr", "1b", 0.5, 0.5, 0.7134], ["Ag", "1b", 0.5, 0.5, 0.2498]]}}, "values": {"formation_energy_eV_per_atom": -0.054, "energy_above_hull_meV_per_atom": 108, "cohesive_energy_eV_per_atom": 4.65, "band_gap_eV": 0.0, "states_at_fermi_level_per_eV_per_atom": 0.73, "unenhanced_sommerfeld_coefficient_mJ_per_K2_per_mol_of_atoms": 1.73, "density_g_per_cm3": 6.65, "volume_Å3_per_atom": 23.68, "magnetic_order": "ferromagnetic", "kind_of_order_is_decided_in_this_method": false, "net_moment_μB_per_formula_unit": 0.62, "dimensions_of_bonding": 3, "is_polar": true, "nearest_neighbours_Å": {"Zr–Ag": 2.99, "Zr–Zr": 3.13, "Y–Ag": 3.17}, "neighbours": {"Y": "4 Ag at 3.17 Å, 4 Y at 3.33 Å and 4 Zr at 3.44 Å", "Zr1": "4 Ag at 2.99 Å and 8 Zr (4 at 3.13 and 4 at 3.33 Å) [cuboctahedron]", "Zr2": "8 Zr (4 at 3.13 and 4 at 3.33 Å) and 4 Y at 3.44 Å", "Ag": "4 Zr at 2.99 Å, 4 Y at 3.17 Å and 4 Ag at 3.33 Å [cuboctahedron]"}, "lowest_mixture_of_other_formulas": [{"formula": "YAg", "space_group": "Pm-3m", "share_of_atoms": 0.5, "formation_energy_eV_per_atom": -0.323, "structure_is_from": "the Materials Project"}, {"formula": "Zr", "share_of_atoms": 0.5}], "energy_above_that_mixture_meV_per_atom": 108}, "notes_on_the_results": {"notes": ["The magnetic order is undecided, since the lowest states are too close to rank with confidence. DFT often gives a metal weak moments that the real one lacks, so this one's may not be real."]}, "run_times": {"relaxation_and_ground_state": ["The learned potential PET-MAD, first guess at the structure, which DFT may not use (4 atoms): 10 s on 4 vCPUs (Intel Xeon).", "r²SCAN single point, 9 runs: from 4 s (4 atoms, 324 k-points, light settings) to 59 s (8 atoms, 192 k-points, spin-polarised, light settings) on 4 vCPUs, summing to 3.0 min.", "r²SCAN single point (8 atoms, 1,156 k-points, spin-polarised): 24 s on 16 vCPUs (AMD EPYC).", "r²SCAN relaxation (4 atoms, 384 k-points, spin-polarised, 5 steps): 32 s on 4 vCPUs (Intel Xeon).", "r²SCAN relaxation, 2 runs (4 atoms, spin-polarised, 5 steps): 24 s (2,312 k-points) and 52 s (2,250 k-points) on 16 vCPUs (Intel Xeon).", "r²SCAN single point with band energies (4 atoms, 2,312 k-points, bands at 234 k-points, spin-polarised): 14 s on 16 vCPUs (Intel Xeon).", "Together these used 45 vCPU-minutes."]}}